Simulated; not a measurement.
{"formula": "La2Ru2Zn", "space_group": "C2/c", "property": "orbital make-up of the electronic states", "method": {"name": "r²SCAN, with Löwdin's projections of the states", "program": "our DFT code", "known_error": "In our tests on 61 crystals, our DFT code and VASP agreed within 0.05 eV on a centre and 1 point on a share nine times in ten, but another choice of orbitals often changes a share by 10 to 60% of itself, and typically moves a centre by 0.1 eV, or by 0.3 for an early metal's d and 0.7 for a metal's p."}, "notes": ["Our DFT code projects the states on free atoms' orbitals, made orthogonal by Löwdin's method, and our own script averages over energy, so counts and shares are approximate.", "A shell's centre is the mean energy of the middle 80% of its filled states, over all its element's atoms, and its marks are the means around their 10% and 90% points. Its count includes its share of the bonds, so a formally empty shell has one too.", "In our tests against measurement (in arXiv:1505.05245 and arXiv:2007.11150), r²SCAN put the d states of Zn and Cd 1.6 to 3.2 eV too high.", "Energies are from the Fermi level, and states are counted down to −12 eV, or −17 for La 5d and Zn 3d. A shell may have gaps between its marks, so its centre is a mean and needn't be a level. Weight in a distant band can pull a mark far out, and the centre too.", "Densities of states are of both spins, and are converged to about 5%, except beside narrow peaks and in dips. Those at the Fermi level are averaged over about 0.1 eV, so beside a steep edge they take in its tail.", "The rest of the states lies in shells that aren't named, such as most elements' outer s, or in no orbital, as between the atoms. Most metals' empty p shells aren't projected on, so their neighbours' counts and shares take in part of that weight.", "The d shell of La is wide enough to take in part of the neighbours' states, so its weight in the filled states and at the Fermi level can be too high.", "The f shell of La is empty in the free atom, so its count is mixed in from other states, and its weight in the filled states and at the Fermi level depends much on the projection."], "values": {"filled_shells": {"La 5d": {"electrons_per_atom": 2.3, "centre_eV": -2.18, "lower_mark_eV": -4.4, "upper_mark_eV": -0.6}, "La 4f": {"electrons_per_atom": 0.3, "centre_eV": -1.56, "lower_mark_eV": -2.8, "upper_mark_eV": -0.5}, "Ru 4d": {"electrons_per_atom": 7.5, "centre_eV": -1.89, "lower_mark_eV": -3.1, "upper_mark_eV": -0.7}, "Zn 3d": {"electrons_per_atom": 9.9, "centre_eV": -7.04, "lower_mark_eV": -7.1, "upper_mark_eV": -7.0}}, "states_at_the_fermi_level_per_eV_per_atom": 0.37, "mean_states_per_eV_per_atom_in_ranges_from_the_fermi_level": {"−1.5 to 0 eV": 1.04, "−0.3 to 0 eV": 0.52, "0 to 0.3 eV": 0.53, "0 to 1.5 eV": 0.66}, "shares_at_the_fermi_level_percent": {"Ru 4d": 41, "La 5d": 32, "La 4f": 3, "the rest": 23}, "states_at_the_fermi_level_per_eV_per_atom_of_its_element": {"La 5d": 0.3, "La 4f": 0.031, "Ru 4d": 0.37, "Zn 3d": 0.009}}, "structure": {"cell": {"a": 10.524, "b": 5.259, "c": 8.18, "beta": 106.38}, "sites": [["La", "8f", 0.1494, 0.1153, 0.1332], ["Ru", "8f", 0.1338, 0.3358, 0.53], ["Zn", "4e", 0, 0.5838, 0.25]], "relaxed_in": "r²SCAN", "starting_structure": "a calculated one from the Alexandria database"}, "ground_state": {"method": "r²SCAN", "program": "our DFT code", "energy_above_hull_meV_per_atom": 48, "magnetic_order": "none"}, "notes_on_the_results": {"notes": ["Within 1.5 eV of the Fermi level the density of states, per eV and atom and averaged over about 0.1 eV, is highest (1.63) at −1.30 eV. Within 1.5 eV of the Fermi level it is lowest (0.37) at +0.05 eV."]}, "run_times": {"this_property": ["Our DFT code, r²SCAN single point with density of states (10 atoms, 320 k-points, 1,764-point k-mesh for the density of states): 55 s on 16 vCPUs (AMD EPYC)."]}}